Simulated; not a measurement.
{"series": "F, at the vacancy that O221 leaves in a stack of amorphous HfO₂ on amorphous Al₂O₃, and in stacks made from the same glass, by the share of Zr among Hf and Zr", "what_changes": "the share of Zr among Hf and Zr, and with it the glass's own bonds and built-in field, as it rearranged when its cations were replaced. So a change between members is partly an accident of this small cell, and needn't have the sign of the mean over a film", "about": "These values are gathered from the members' own records, and the series may have further members that aren't given here. A pair of members is compared in the methods that have both. The methods disagree on it if two put it in opposite orders, each by more than any stated margin, and it's otherwise too close to tell if one is within that margin. Signs are counted likewise. A percentage is null where the mean size is within the margin. Agreement between methods doesn't show that they're right.", "quantities": [{"quantity": "the binding energy against the free atoms or radicals, in eV, with the Fermi level at mid-gap in the material that each member names", "methods_and_checks": [{"for": ["0%: a vacancy of O, with amorphous HfO₂"], "about": "Plane-wave PAW DFT, with waves that fade out about a cutoff of 510 eV and end at 561, the one k-point (¼, ¼, ¼) and 0.01 eV of Gaussian smearing. The meta-GGA r²SCAN and the screened hybrid HSE06 each relaxed all the atoms, at a fixed lattice. The learned potential PET-MAD proposed the forms. Each defect is in its lowest held charge, and a group such as OH is whole unless a note says otherwise. A layer's band edges are calculated apart, in the same functional on a k-mesh, and lined up by the potential at its inner atoms. They are the bulk material's, and lack a thin layer's confinement, though a monolayer's are those of the lone sheet. A crystal's have r²SCAN's shift from spin–orbit coupling, which nothing else has, and a glass's lie in the tails of its bands. Against 10 measured activation energies of H₂'s reaction with dangling bonds and of the H's loss, with zero-point terms, HSE06 was 0.35 eV off on average (16% of their size). That missed our marks, but beat predicting no change between like cases. The others' mean misses were: HISS 0.36 eV (17%), r²SCAN 0.39 eV (18%). At the Si and Ge of a channel, its barriers counted from H₂ in the gas were on average 0.33 eV too low (21%), and its energies to free an H atom 0.48 eV too high (18%). Some of the measured barriers count from H₂ dissolved in the oxide, which could move that first error by 0.1 eV (6%) either way. Those are all in Si, SiGe, SiC or SiO₂, and no other material's, passivant's or step's energy was checked. r²SCAN's anharmonic X–H stretches were on average 2.6% from 12 measured ones, some of them on free surfaces. That failed our check, as it did no better between like cases than predicting no change. Against 10 measured levels of dangling bonds at Si and SiC under SiO₂, HSE06 was 0.58 eV off on average (28% of the gap). That failed our check, as it did no better between like cases than predicting no change. On Si its +1/0 levels were on average 0.31 eV too low (28%), and its 0/−1 levels 0.13 eV too high (12%). On SiC those of a C adatom over a second-layer C, which may not be the measured centre, were 2.01 eV too high (62%). Against 46 measured levels of main-group defects in bulk crystals, placed in the middle of such stacks' channels, HSE06 gave a value for 43, and was 0.13 eV off on average (7% of the gap). That missed our marks, but beat predicting no change between like cases. Against 24 measured levels of transition metals placed likewise, HSE06 was 0.18 eV off on average (13% of the gap). That passed our check. Against 9 measured levels in insulators, which are less surely assigned, HSE06 gave a value for 7, and was 0.54 eV off on average (8% of the insulator's calculated gap), mostly too low. That missed our marks, but beat predicting no change between like cases. Against 36 measured valence offsets at insulators, HSE06 was 0.73 eV off on average (36% of their size), mostly too low. That missed our marks, but beat predicting no change between like cases. HSE06's isotropic hyperfine couplings were a median of 22% from 9 measured ones. That missed our marks, but beat predicting no change between like cases. For amorphous HfO₂ on amorphous Al₂O₃, the HSE06 barrier for electrons from amorphous HfO₂ into amorphous Al₂O₃, as a mean over its interfaces, is 0.35 eV (126%) under the difference of their measured barriers on Si, and has the opposite sign, so which side's band edge is the higher is probably wrong here."}, {"for": ["100%: a vacancy of O, with amorphous ZrO₂"], "about": "Plane-wave PAW DFT, with waves that fade out about a cutoff of 510 eV and end at 561, the one k-point (¼, ¼, ¼) and 0.01 eV of Gaussian smearing. The meta-GGA r²SCAN and the screened hybrid HSE06 each relaxed all the atoms, at a fixed lattice. The learned potential PET-MAD proposed the forms. Each defect is in its lowest held charge, and a group such as OH is whole unless a note says otherwise. A layer's band edges are calculated apart, in the same functional on a k-mesh, and lined up by the potential at its inner atoms. They are the bulk material's, and lack a thin layer's confinement, though a monolayer's are those of the lone sheet. A crystal's have r²SCAN's shift from spin–orbit coupling, which nothing else has, and a glass's lie in the tails of its bands. Against 10 measured activation energies of H₂'s reaction with dangling bonds and of the H's loss, with zero-point terms, HSE06 was 0.35 eV off on average (16% of their size). That missed our marks, but beat predicting no change between like cases. The others' mean misses were: HISS 0.36 eV (17%), r²SCAN 0.39 eV (18%). At the Si and Ge of a channel, its barriers counted from H₂ in the gas were on average 0.33 eV too low (21%), and its energies to free an H atom 0.48 eV too high (18%). Some of the measured barriers count from H₂ dissolved in the oxide, which could move that first error by 0.1 eV (6%) either way. Those are all in Si, SiGe, SiC or SiO₂, and no other material's, passivant's or step's energy was checked. r²SCAN's anharmonic X–H stretches were on average 2.6% from 12 measured ones, some of them on free surfaces. That failed our check, as it did no better between like cases than predicting no change. Against 10 measured levels of dangling bonds at Si and SiC under SiO₂, HSE06 was 0.58 eV off on average (28% of the gap). That failed our check, as it did no better between like cases than predicting no change. On Si its +1/0 levels were on average 0.31 eV too low (28%), and its 0/−1 levels 0.13 eV too high (12%). On SiC those of a C adatom over a second-layer C, which may not be the measured centre, were 2.01 eV too high (62%). Against 46 measured levels of main-group defects in bulk crystals, placed in the middle of such stacks' channels, HSE06 gave a value for 43, and was 0.13 eV off on average (7% of the gap). That missed our marks, but beat predicting no change between like cases. Against 24 measured levels of transition metals placed likewise, HSE06 was 0.18 eV off on average (13% of the gap). That passed our check. Against 9 measured levels in insulators, which are less surely assigned, HSE06 gave a value for 7, and was 0.54 eV off on average (8% of the insulator's calculated gap), mostly too low. That missed our marks, but beat predicting no change between like cases. Against 36 measured valence offsets at insulators, HSE06 was 0.73 eV off on average (36% of their size), mostly too low. That missed our marks, but beat predicting no change between like cases. HSE06's isotropic hyperfine couplings were a median of 22% from 9 measured ones. That missed our marks, but beat predicting no change between like cases."}], "members": [{"member": "0%: a vacancy of O, with amorphous HfO₂", "note": "At mid-gap HSE06 has the charge +2 when bare, and +1 with the passivant. Bare: In HSE06's charge +2 every held start rebonded, so that the defect left the site at which it was made, or spread into the glass. A level to a charge that stayed includes that rearrangement, which needn't be undone when the carrier returns. Bare: In r²SCAN charge +1 lies 1.33 eV lower, by its relaxation alone, once the defect has moved to a site nearby, which isn't counted here. With the passivant: In HSE06 these atoms have left their sites in the clean stack, by up to 1.9 Å: in charge +1, Hf2. The energies and levels of such a charge include that rearrangement.", "HSE06": 4.02, "HISS": 4.02, "r²SCAN": 4.61}, {"member": "100%: a vacancy of O, with amorphous ZrO₂", "note": "At mid-gap HSE06 has the charge +2 when bare, and +1 with the passivant. In HSE06's charge +1 the passivated vacancy has moved or spread, by the test that the bare one has. Such a charge's energies and levels include that rearrangement. Bare: In HSE06's charge +2 and +1 every held start rebonded, so that the defect left the site at which it was made, or spread into the glass. A level to a charge that stayed includes that rearrangement, which needn't be undone when the carrier returns. Bare: In r²SCAN charge 0 lies 0.98 eV lower, by its relaxation alone, once the defect has moved to a site nearby, which isn't counted here. Bare: In charge −2 the atoms ended in different forms in HSE06 and r²SCAN, so part of their difference is one of structure. With the passivant: In HSE06 these atoms have left their sites in the clean stack, by up to 2.0 Å: in charge +3 and +2, O50; in charge +1, F251 and O50. The energies and levels of such a charge include that rearrangement. With the passivant: In HSE06's charge +3 and +2 the stack has rebonded well beyond the defect, and an atom over 5 Å away has moved by over 1 Å. Its energy and levels include that rearrangement. With the passivant: In HSE06's charge +3 the stack's own anions have bonded to each other (O116–O188), which takes two holes. A level that makes such a bond may be the stack's own, and the search reaches it beside only some defects.", "HSE06": 3.62, "HISS": 3.57, "r²SCAN": 4.19}], "agreement": {"margin": 0.05, "all methods": {"on_each_member's_sign": {"agree": 2, "disagree": 0}, "on_each_pair's_order": {"agree": 1, "disagree": 0}}, "HISS against HSE06": {"on_each_member's_sign": {"agree": 2, "disagree": 0}, "on_each_pair's_order": {"agree": 1, "disagree": 0}, "mean_difference": -0.025, "mean_absolute_difference_as_percent_of_the_mean_size": 0.7, "mean_absolute_difference_in_changes_between_members_as_percent_of_their_mean_size": 12.5}, "r²SCAN against HSE06": {"on_each_member's_sign": {"agree": 2, "disagree": 0}, "on_each_pair's_order": {"agree": 1, "disagree": 0}, "mean_difference": 0.58, "mean_absolute_difference_as_percent_of_the_mean_size": 15.2, "mean_absolute_difference_in_changes_between_members_as_percent_of_their_mean_size": 5.0}}}, {"quantity": "the energy that passivation takes up, in eV, with atoms exchanged with their elements and the Fermi level at mid-gap in the material that each member names", "methods_and_checks": [{"for": ["0%: a vacancy of O, with amorphous HfO₂"], "about": "Plane-wave PAW DFT, with waves that fade out about a cutoff of 510 eV and end at 561, the one k-point (¼, ¼, ¼) and 0.01 eV of Gaussian smearing. The meta-GGA r²SCAN and the screened hybrid HSE06 each relaxed all the atoms, at a fixed lattice. The learned potential PET-MAD proposed the forms. Each defect is in its lowest held charge, and a group such as OH is whole unless a note says otherwise. A layer's band edges are calculated apart, in the same functional on a k-mesh, and lined up by the potential at its inner atoms. They are the bulk material's, and lack a thin layer's confinement, though a monolayer's are those of the lone sheet. A crystal's have r²SCAN's shift from spin–orbit coupling, which nothing else has, and a glass's lie in the tails of its bands. Against 10 measured activation energies of H₂'s reaction with dangling bonds and of the H's loss, with zero-point terms, HSE06 was 0.35 eV off on average (16% of their size). That missed our marks, but beat predicting no change between like cases. The others' mean misses were: HISS 0.36 eV (17%), r²SCAN 0.39 eV (18%). At the Si and Ge of a channel, its barriers counted from H₂ in the gas were on average 0.33 eV too low (21%), and its energies to free an H atom 0.48 eV too high (18%). Some of the measured barriers count from H₂ dissolved in the oxide, which could move that first error by 0.1 eV (6%) either way. Those are all in Si, SiGe, SiC or SiO₂, and no other material's, passivant's or step's energy was checked. r²SCAN's anharmonic X–H stretches were on average 2.6% from 12 measured ones, some of them on free surfaces. That failed our check, as it did no better between like cases than predicting no change. Against 10 measured levels of dangling bonds at Si and SiC under SiO₂, HSE06 was 0.58 eV off on average (28% of the gap). That failed our check, as it did no better between like cases than predicting no change. On Si its +1/0 levels were on average 0.31 eV too low (28%), and its 0/−1 levels 0.13 eV too high (12%). On SiC those of a C adatom over a second-layer C, which may not be the measured centre, were 2.01 eV too high (62%). Against 46 measured levels of main-group defects in bulk crystals, placed in the middle of such stacks' channels, HSE06 gave a value for 43, and was 0.13 eV off on average (7% of the gap). That missed our marks, but beat predicting no change between like cases. Against 24 measured levels of transition metals placed likewise, HSE06 was 0.18 eV off on average (13% of the gap). That passed our check. Against 9 measured levels in insulators, which are less surely assigned, HSE06 gave a value for 7, and was 0.54 eV off on average (8% of the insulator's calculated gap), mostly too low. That missed our marks, but beat predicting no change between like cases. Against 36 measured valence offsets at insulators, HSE06 was 0.73 eV off on average (36% of their size), mostly too low. That missed our marks, but beat predicting no change between like cases. HSE06's isotropic hyperfine couplings were a median of 22% from 9 measured ones. That missed our marks, but beat predicting no change between like cases. For amorphous HfO₂ on amorphous Al₂O₃, the HSE06 barrier for electrons from amorphous HfO₂ into amorphous Al₂O₃, as a mean over its interfaces, is 0.35 eV (126%) under the difference of their measured barriers on Si, and has the opposite sign, so which side's band edge is the higher is probably wrong here."}, {"for": ["100%: a vacancy of O, with amorphous ZrO₂"], "about": "Plane-wave PAW DFT, with waves that fade out about a cutoff of 510 eV and end at 561, the one k-point (¼, ¼, ¼) and 0.01 eV of Gaussian smearing. The meta-GGA r²SCAN and the screened hybrid HSE06 each relaxed all the atoms, at a fixed lattice. The learned potential PET-MAD proposed the forms. Each defect is in its lowest held charge, and a group such as OH is whole unless a note says otherwise. A layer's band edges are calculated apart, in the same functional on a k-mesh, and lined up by the potential at its inner atoms. They are the bulk material's, and lack a thin layer's confinement, though a monolayer's are those of the lone sheet. A crystal's have r²SCAN's shift from spin–orbit coupling, which nothing else has, and a glass's lie in the tails of its bands. Against 10 measured activation energies of H₂'s reaction with dangling bonds and of the H's loss, with zero-point terms, HSE06 was 0.35 eV off on average (16% of their size). That missed our marks, but beat predicting no change between like cases. The others' mean misses were: HISS 0.36 eV (17%), r²SCAN 0.39 eV (18%). At the Si and Ge of a channel, its barriers counted from H₂ in the gas were on average 0.33 eV too low (21%), and its energies to free an H atom 0.48 eV too high (18%). Some of the measured barriers count from H₂ dissolved in the oxide, which could move that first error by 0.1 eV (6%) either way. Those are all in Si, SiGe, SiC or SiO₂, and no other material's, passivant's or step's energy was checked. r²SCAN's anharmonic X–H stretches were on average 2.6% from 12 measured ones, some of them on free surfaces. That failed our check, as it did no better between like cases than predicting no change. Against 10 measured levels of dangling bonds at Si and SiC under SiO₂, HSE06 was 0.58 eV off on average (28% of the gap). That failed our check, as it did no better between like cases than predicting no change. On Si its +1/0 levels were on average 0.31 eV too low (28%), and its 0/−1 levels 0.13 eV too high (12%). On SiC those of a C adatom over a second-layer C, which may not be the measured centre, were 2.01 eV too high (62%). Against 46 measured levels of main-group defects in bulk crystals, placed in the middle of such stacks' channels, HSE06 gave a value for 43, and was 0.13 eV off on average (7% of the gap). That missed our marks, but beat predicting no change between like cases. Against 24 measured levels of transition metals placed likewise, HSE06 was 0.18 eV off on average (13% of the gap). That passed our check. Against 9 measured levels in insulators, which are less surely assigned, HSE06 gave a value for 7, and was 0.54 eV off on average (8% of the insulator's calculated gap), mostly too low. That missed our marks, but beat predicting no change between like cases. Against 36 measured valence offsets at insulators, HSE06 was 0.73 eV off on average (36% of their size), mostly too low. That missed our marks, but beat predicting no change between like cases. HSE06's isotropic hyperfine couplings were a median of 22% from 9 measured ones. That missed our marks, but beat predicting no change between like cases."}], "members": [{"member": "0%: a vacancy of O, with amorphous HfO₂", "note": "At mid-gap HSE06 has the charge +2 when bare, and +1 with the passivant. Bare: In HSE06's charge +2 every held start rebonded, so that the defect left the site at which it was made, or spread into the glass. A level to a charge that stayed includes that rearrangement, which needn't be undone when the carrier returns. Bare: In r²SCAN charge +1 lies 1.33 eV lower, by its relaxation alone, once the defect has moved to a site nearby, which isn't counted here. With the passivant: In HSE06 these atoms have left their sites in the clean stack, by up to 1.9 Å: in charge +1, Hf2. The energies and levels of such a charge include that rearrangement.", "HSE06": -3.24, "HISS": -3.37, "r²SCAN": -3.76}, {"member": "100%: a vacancy of O, with amorphous ZrO₂", "note": "At mid-gap HSE06 has the charge +2 when bare, and +1 with the passivant. In HSE06's charge +1 the passivated vacancy has moved or spread, by the test that the bare one has. Such a charge's energies and levels include that rearrangement. Bare: In HSE06's charge +2 and +1 every held start rebonded, so that the defect left the site at which it was made, or spread into the glass. A level to a charge that stayed includes that rearrangement, which needn't be undone when the carrier returns. Bare: In r²SCAN charge 0 lies 0.98 eV lower, by its relaxation alone, once the defect has moved to a site nearby, which isn't counted here. Bare: In charge −2 the atoms ended in different forms in HSE06 and r²SCAN, so part of their difference is one of structure. With the passivant: In HSE06 these atoms have left their sites in the clean stack, by up to 2.0 Å: in charge +3 and +2, O50; in charge +1, F251 and O50. The energies and levels of such a charge include that rearrangement. With the passivant: In HSE06's charge +3 and +2 the stack has rebonded well beyond the defect, and an atom over 5 Å away has moved by over 1 Å. Its energy and levels include that rearrangement. With the passivant: In HSE06's charge +3 the stack's own anions have bonded to each other (O116–O188), which takes two holes. A level that makes such a bond may be the stack's own, and the search reaches it beside only some defects.", "HSE06": -2.84, "HISS": -2.92, "r²SCAN": -3.33}], "agreement": {"margin": 0.05, "all methods": {"on_each_member's_sign": {"agree": 2, "disagree": 0}, "on_each_pair's_order": {"agree": 1, "disagree": 0}}, "HISS against HSE06": {"on_each_member's_sign": {"agree": 2, "disagree": 0}, "on_each_pair's_order": {"agree": 1, "disagree": 0}, "mean_difference": -0.105, "mean_absolute_difference_as_percent_of_the_mean_size": 3.5, "mean_absolute_difference_in_changes_between_members_as_percent_of_their_mean_size": 12.5}, "r²SCAN against HSE06": {"on_each_member's_sign": {"agree": 2, "disagree": 0}, "on_each_pair's_order": {"agree": 1, "disagree": 0}, "mean_difference": -0.505, "mean_absolute_difference_as_percent_of_the_mean_size": 16.6, "mean_absolute_difference_in_changes_between_members_as_percent_of_their_mean_size": 7.5}}}]}